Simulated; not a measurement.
{"series": "Core levels after adsorption of MeOH on amorphous Al₂O₃", "what_changes": "how the surface is ended", "about": "These values are gathered from the members' own records, and the series may have further members that aren't given here. A pair of members is compared in the methods that have both. The methods disagree on it if two put it in opposite orders, each by more than any stated margin, and it's otherwise too close to tell if one is within that margin. Signs are counted likewise. A percentage is null where the mean size is within the margin. Agreement between methods doesn't show that they're right.", "quantities": [{"quantity": "O 1s binding energy from the clean face's vacuum level, in eV", "methods_and_checks": ["Plane-wave PAW DFT in VASP 6.6.1, as the difference of total energies with and without a core hole, corrected on a surface for the hole's periodic images. Each functional takes the same structure, which r²SCAN+rVV10 in our DFT code relaxed, mostly from a learned potential's proposal. Each element's binding energies are tied to one measured line, so the functionals' agreement on their size shows little, and it's their changes between members that test them. The runs have a frozen core, and on our test molecules r²SCAN's 2p shifts of Al, Si, P and S were on average 6 to 7% larger than all-electron PySCF's, by up to 0.6 eV, and some metals' were off by as large a share or more. A small shift whose initial- and final-state parts nearly cancel can be off by a larger one. A member with unlike atoms of an element gives the sort that its note names. Unless the quantity names an element, that atom can be of another element from one member to the next, as the one that binds comes first. Outside metals each face has its own zero, its vacuum level, so a change of binding energy between faces includes that of their potentials, and spectra wouldn't show it as it stands. Members can differ in their site and coverage, and their own records have the known errors."], "members": [{"member": "bare amorphous Al₂O₃", "note": "1s of O in MeOH, bonded to H and C, and to Al of the surface", "r²SCAN": 541.04, "HSE06": 541.04, "PBEsol": 540.97}, {"member": "amorphous Al₂O₃ with 7.2 F per nm²", "note": "1s of O in MeOH, bonded to H and C, and to Al of the surface; its sort is unchecked against measurements", "r²SCAN": 541.44, "HSE06": 541.46, "PBEsol": 541.42}, {"member": "amorphous Al₂O₃ with 7.2 OH per nm²", "note": "1s of O in MeOH, bonded to H and C, and to Al of the surface", "r²SCAN": 539.91, "HSE06": 539.92, "PBEsol": 539.86}], "agreement": {"margin": 0.1, "all methods": {"on_each_member's_sign": {"agree": 3, "disagree": 0}, "on_each_pair's_order": {"agree": 3, "disagree": 0}}, "HSE06 against r²SCAN": {"on_each_member's_sign": {"agree": 3, "disagree": 0}, "on_each_pair's_order": {"agree": 3, "disagree": 0}, "mean_difference": 0.01, "mean_absolute_difference_as_percent_of_the_mean_size": 0.0, "mean_absolute_difference_in_changes_between_members_as_percent_of_their_mean_size": 1.3}, "PBEsol against r²SCAN": {"on_each_member's_sign": {"agree": 3, "disagree": 0}, "on_each_pair's_order": {"agree": 3, "disagree": 0}, "mean_difference": -0.0467, "mean_absolute_difference_as_percent_of_the_mean_size": 0.0, "mean_absolute_difference_in_changes_between_members_as_percent_of_their_mean_size": 3.3}}}, {"quantity": "shift from free MeOH's O bonded to H and C, in eV", "methods_and_checks": ["Plane-wave PAW DFT in VASP 6.6.1, as the difference of total energies with and without a core hole, corrected on a surface for the hole's periodic images. Each functional takes the same structure, which r²SCAN+rVV10 in our DFT code relaxed, mostly from a learned potential's proposal. Each element's binding energies are tied to one measured line, so the functionals' agreement on their size shows little, and it's their changes between members that test them. The runs have a frozen core, and on our test molecules r²SCAN's 2p shifts of Al, Si, P and S were on average 6 to 7% larger than all-electron PySCF's, by up to 0.6 eV, and some metals' were off by as large a share or more. A small shift whose initial- and final-state parts nearly cancel can be off by a larger one. A member with unlike atoms of an element gives the sort that its note names. Unless the quantity names an element, that atom can be of another element from one member to the next, as the one that binds comes first. Outside metals each face has its own zero, its vacuum level, so a change of binding energy between faces includes that of their potentials, and spectra wouldn't show it as it stands. Members can differ in their site and coverage, and their own records have the known errors."], "members": [{"member": "bare amorphous Al₂O₃", "note": "1s of O in MeOH, bonded to H and C, and to Al of the surface; counted from free MeOH's O bonded to H and C", "r²SCAN": 1.94, "HSE06": 1.94, "PBEsol": 1.79}, {"member": "amorphous Al₂O₃ with 7.2 F per nm²", "note": "1s of O in MeOH, bonded to H and C, and to Al of the surface; counted from free MeOH's O bonded to H and C; its sort is unchecked against measurements", "r²SCAN": 2.34, "HSE06": 2.36, "PBEsol": 2.24}, {"member": "amorphous Al₂O₃ with 7.2 OH per nm²", "note": "1s of O in MeOH, bonded to H and C, and to Al of the surface; counted from free MeOH's O bonded to H and C", "r²SCAN": 0.8, "HSE06": 0.82, "PBEsol": 0.68}], "agreement": {"margin": 0.1, "all methods": {"on_each_member's_sign": {"agree": 3, "disagree": 0}, "on_each_pair's_order": {"agree": 3, "disagree": 0}}, "HSE06 against r²SCAN": {"on_each_member's_sign": {"agree": 3, "disagree": 0}, "on_each_pair's_order": {"agree": 3, "disagree": 0}, "mean_difference": 0.0133, "mean_absolute_difference_as_percent_of_the_mean_size": 0.8, "mean_absolute_difference_in_changes_between_members_as_percent_of_their_mean_size": 1.3}, "PBEsol against r²SCAN": {"on_each_member's_sign": {"agree": 3, "disagree": 0}, "on_each_pair's_order": {"agree": 3, "disagree": 0}, "mean_difference": -0.123, "mean_absolute_difference_as_percent_of_the_mean_size": 7.3, "mean_absolute_difference_in_changes_between_members_as_percent_of_their_mean_size": 3.2}}}, {"quantity": "C 1s binding energy from the clean face's vacuum level, in eV", "methods_and_checks": ["Plane-wave PAW DFT in VASP 6.6.1, as the difference of total energies with and without a core hole, corrected on a surface for the hole's periodic images. Each functional takes the same structure, which r²SCAN+rVV10 in our DFT code relaxed, mostly from a learned potential's proposal. Each element's binding energies are tied to one measured line, so the functionals' agreement on their size shows little, and it's their changes between members that test them. The runs have a frozen core, and on our test molecules r²SCAN's 2p shifts of Al, Si, P and S were on average 6 to 7% larger than all-electron PySCF's, by up to 0.6 eV, and some metals' were off by as large a share or more. A small shift whose initial- and final-state parts nearly cancel can be off by a larger one. A member with unlike atoms of an element gives the sort that its note names. Unless the quantity names an element, that atom can be of another element from one member to the next, as the one that binds comes first. Outside metals each face has its own zero, its vacuum level, so a change of binding energy between faces includes that of their potentials, and spectra wouldn't show it as it stands. Members can differ in their site and coverage, and their own records have the known errors."], "members": [{"member": "bare amorphous Al₂O₃", "note": "1s of C in MeOH, bonded to 3 H and O", "r²SCAN": 293.6, "HSE06": 293.68, "PBEsol": 293.42}, {"member": "amorphous Al₂O₃ with 7.2 F per nm²", "note": "1s of C in MeOH, bonded to 3 H and O; its sort is unchecked against measurements", "r²SCAN": 293.66, "HSE06": 293.73, "PBEsol": 293.54}, {"member": "amorphous Al₂O₃ with 7.2 OH per nm²", "note": "1s of C in MeOH, bonded to 3 H and O", "r²SCAN": 292.54, "HSE06": 292.61, "PBEsol": 292.38}], "agreement": {"margin": 0.1, "all methods": {"on_each_member's_sign": {"agree": 3, "disagree": 0}, "on_each_pair's_order": {"agree": 2, "disagree": 0, "too_close_to_tell": 1}}, "HSE06 against r²SCAN": {"on_each_member's_sign": {"agree": 3, "disagree": 0}, "on_each_pair's_order": {"agree": 2, "disagree": 0, "too_close_to_tell": 1}, "mean_difference": 0.0733, "mean_absolute_difference_as_percent_of_the_mean_size": 0.0, "mean_absolute_difference_in_changes_between_members_as_percent_of_their_mean_size": 0.9}, "PBEsol against r²SCAN": {"on_each_member's_sign": {"agree": 3, "disagree": 0}, "on_each_pair's_order": {"agree": 2, "disagree": 0, "too_close_to_tell": 1}, "mean_difference": -0.153, "mean_absolute_difference_as_percent_of_the_mean_size": 0.1, "mean_absolute_difference_in_changes_between_members_as_percent_of_their_mean_size": 5.4}}}, {"quantity": "shift from free MeOH's C bonded to 3 H and O, in eV", "methods_and_checks": ["Plane-wave PAW DFT in VASP 6.6.1, as the difference of total energies with and without a core hole, corrected on a surface for the hole's periodic images. Each functional takes the same structure, which r²SCAN+rVV10 in our DFT code relaxed, mostly from a learned potential's proposal. Each element's binding energies are tied to one measured line, so the functionals' agreement on their size shows little, and it's their changes between members that test them. The runs have a frozen core, and on our test molecules r²SCAN's 2p shifts of Al, Si, P and S were on average 6 to 7% larger than all-electron PySCF's, by up to 0.6 eV, and some metals' were off by as large a share or more. A small shift whose initial- and final-state parts nearly cancel can be off by a larger one. A member with unlike atoms of an element gives the sort that its note names. Unless the quantity names an element, that atom can be of another element from one member to the next, as the one that binds comes first. Outside metals each face has its own zero, its vacuum level, so a change of binding energy between faces includes that of their potentials, and spectra wouldn't show it as it stands. Members can differ in their site and coverage, and their own records have the known errors."], "members": [{"member": "bare amorphous Al₂O₃", "note": "1s of C in MeOH, bonded to 3 H and O; counted from free MeOH's C bonded to 3 H and O", "r²SCAN": 1.1, "HSE06": 1.16, "PBEsol": 0.94}, {"member": "amorphous Al₂O₃ with 7.2 F per nm²", "note": "1s of C in MeOH, bonded to 3 H and O; counted from free MeOH's C bonded to 3 H and O; its sort is unchecked against measurements", "r²SCAN": 1.16, "HSE06": 1.21, "PBEsol": 1.06}, {"member": "amorphous Al₂O₃ with 7.2 OH per nm²", "note": "1s of C in MeOH, bonded to 3 H and O; counted from free MeOH's C bonded to 3 H and O", "r²SCAN": 0.03, "HSE06": 0.09, "PBEsol": -0.1}], "agreement": {"margin": 0.1, "all methods": {"on_each_member's_sign": {"agree": 2, "disagree": 0, "too_close_to_tell": 1}, "on_each_pair's_order": {"agree": 2, "disagree": 0, "too_close_to_tell": 1}}, "HSE06 against r²SCAN": {"on_each_member's_sign": {"agree": 2, "disagree": 0, "too_close_to_tell": 1}, "on_each_pair's_order": {"agree": 2, "disagree": 0, "too_close_to_tell": 1}, "mean_difference": 0.0567, "mean_absolute_difference_as_percent_of_the_mean_size": 7.4, "mean_absolute_difference_in_changes_between_members_as_percent_of_their_mean_size": 0.9}, "PBEsol against r²SCAN": {"on_each_member's_sign": {"agree": 2, "disagree": 0, "too_close_to_tell": 1}, "on_each_pair's_order": {"agree": 2, "disagree": 0, "too_close_to_tell": 1}, "mean_difference": -0.13, "mean_absolute_difference_as_percent_of_the_mean_size": 17.0, "mean_absolute_difference_in_changes_between_members_as_percent_of_their_mean_size": 5.3}}}, {"quantity": "shift from the substrate's own line, of a surface atom that the species has changed, in eV", "methods_and_checks": ["Plane-wave PAW DFT in VASP 6.6.1, as the difference of total energies with and without a core hole, corrected on a surface for the hole's periodic images. Each functional takes the same structure, which r²SCAN+rVV10 in our DFT code relaxed, mostly from a learned potential's proposal. Each element's binding energies are tied to one measured line, so the functionals' agreement on their size shows little, and it's their changes between members that test them. The runs have a frozen core, and on our test molecules r²SCAN's 2p shifts of Al, Si, P and S were on average 6 to 7% larger than all-electron PySCF's, by up to 0.6 eV, and some metals' were off by as large a share or more. A small shift whose initial- and final-state parts nearly cancel can be off by a larger one. A member with unlike atoms of an element gives the sort that its note names. Unless the quantity names an element, that atom can be of another element from one member to the next, as the one that binds comes first. Outside metals each face has its own zero, its vacuum level, so a change of binding energy between faces includes that of their potentials, and spectra wouldn't show it as it stands. Members can differ in their site and coverage, and their own records have the known errors."], "members": [{"member": "bare amorphous Al₂O₃", "note": "2p3/2 of surface Al bonded to 4 O, and to O of the species", "r²SCAN": 0.42, "HSE06": 0.42, "PBEsol": 0.41}, {"member": "amorphous Al₂O₃ with 7.2 F per nm²", "note": "2p3/2 of surface Al bonded to F and 4 O, and to O of the species; its sort is unchecked against measurements", "r²SCAN": 0.74, "HSE06": 0.71, "PBEsol": 0.67}, {"member": "amorphous Al₂O₃ with 7.2 OH per nm²", "note": "2p3/2 of surface Al bonded to 5 O, and to O of the species", "r²SCAN": 0.76, "HSE06": 0.77, "PBEsol": 0.72}], "agreement": {"margin": 0.1, "all methods": {"on_each_member's_sign": {"agree": 3, "disagree": 0}, "on_each_pair's_order": {"agree": 2, "disagree": 0, "too_close_to_tell": 1}}, "HSE06 against r²SCAN": {"on_each_member's_sign": {"agree": 3, "disagree": 0}, "on_each_pair's_order": {"agree": 2, "disagree": 0, "too_close_to_tell": 1}, "mean_difference": -0.00667, "mean_absolute_difference_as_percent_of_the_mean_size": 2.1, "mean_absolute_difference_in_changes_between_members_as_percent_of_their_mean_size": 11.8}, "PBEsol against r²SCAN": {"on_each_member's_sign": {"agree": 3, "disagree": 0}, "on_each_pair's_order": {"agree": 2, "disagree": 0, "too_close_to_tell": 1}, "mean_difference": -0.04, "mean_absolute_difference_as_percent_of_the_mean_size": 6.2, "mean_absolute_difference_in_changes_between_members_as_percent_of_their_mean_size": 17.6}}}]}